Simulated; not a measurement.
{"formula": "Ag2HF3", "space_group": "P-1", "property": "effective masses", "method": {"name": "r²SCAN without spin–orbit coupling or phonons, as the bare bands' conductivity masses, averaged over each edge's carriers at 300 K", "program": "The DFT code and BoltzTraP2 26.3.1"}, "notes": ["A carrier's mass is the harmonic mean over directions.", "The distance to the next band is the least at one k-point, among the states within 0.1 eV of the edge.", "Coordinates of k are in the reciprocal axes of the conventional cell.", "The remaining notes are on the crystal's structure and ground state.", "r²SCAN puts Cu's and Ag's filled d levels too high, so such a compound's gap is typically 1 to 2 eV too narrow, and can close."], "caution": "Some of these results are doubtful; see the notes after them.", "structure": {"cell": {"a": 4.693, "b": 4.873, "c": 7.193, "alpha": 84.16, "beta": 72.69, "gamma": 74.08}, "sites": [["Ag", "2i", 0.0414, 0.2198, 0.0951], ["Ag", "2i", 0.2526, 0.2488, 0.4956], ["H", "2i", 0.4062, 0.727, 0.1928], ["F", "2i", 0.21, 0.7466, 0.5963], ["F", "2i", 0.2385, 0.6167, 0.1919], ["F", "2i", 0.4139, 0.1319, 0.8123]], "relaxed_in": "r²SCAN", "starting_structure": "a calculated one from the Alexandria database"}, "values": {"electron_mass_mₑ": 0.54, "electron_masses_by_direction_mₑ": {"at 8° from [10−1]": 0.42, "at 19° from [111]": 0.58, "at 11° from the normal to the ac plane": 0.66}, "electron_density_of_states_mass_mₑ": 0.54, "effective_density_of_conduction_states_at_300_K_per_cm3": 1e+19, "conduction_bottom_at": "Γ", "distance_to_the_next_conduction_band_eV": 3.2, "hole_mass_mₑ": 6.9, "hole_masses_by_direction_mₑ": {"at 16° from b": 4.1, "at 21° from the normal to the bc plane": 5.8, "at 3° from the normal to the ab plane": 47}, "hole_density_of_states_mass_mₑ": 9.4, "effective_density_of_valence_states_at_300_K_per_cm3": 7.2e+20, "valence_top_at": "zone-boundary point k = (0.5, 0.5, 0)", "distance_to_the_next_valence_band_eV": 0.1}, "ground_state": {"method": "r²SCAN", "program": "dft", "energy_above_hull_meV_per_atom": 38, "magnetic_order": "none"}, "notes_on_the_results": {"notes": ["The gap of these bands, 1.15 eV, is well under HSE06's with spin–orbit coupling, 2.37, so their edges may be other states than the real ones, or have other shapes."], "on_the_method": {"known_error": "We have no test on bands as narrow as its holes', whose masses depend strongly on the functional, and whose real carriers often hop as small polarons."}}, "run_times": {"this_property": ["r²SCAN single point with band energies, 5 runs (12 atoms, 75 k-points): from 7 s (bands at 190 k-points) to 18 s (bands at 320 k-points) on 16 vCPUs, summing to 53 s.", "BoltzTraP2, band interpolation and Boltzmann transport (12 atoms, 5 bands, 730 irreducible k-points): 15 s on 4 vCPUs (AMD EPYC).", "Together these used 15 vCPU-minutes."]}}